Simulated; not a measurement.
{"material": "amorphous Si₄₇Al₂₅Zn₁₆La₁₂ oxide", "nominal_atomic_percent": {"Al": 9.42, "La": 4.52, "O": 62.34, "Si": 17.7, "Zn": 6.03}, "how_its_cells_were_made": "The learned potential PET-MAD-S 1.6 cooled 6 melts of about 100 atoms (starting temperature 3700 to 4300 K) at 81 to 95 K/ps, with its pressure corrected to DFT's, to 45% of their starting temperature, and then to 300 K in a few ps. VASP, in r²SCAN+rVV10 without spin, then relaxed each glass's atoms and volume at 0 K. Springs kept the hot anions from pairing. So fast a quench leaves more disorder than a real glass has, and the composition may really crystallise or unmix.", "cell": "Number 5 of 6. One cell's values scatter about the glass's.", "atoms_in_the_cell": {"Al": 9, "La": 5, "O": 63, "Si": 18, "Zn": 6}, "structure": {"method": "A learned potential's quench, last relaxed in r²SCAN+rVV10 by our DFT code.", "cubic_cell_side_angstrom": 11.057, "positions_angstrom": {"Al": [[0.45, 3.88, 5.22], [10.62, 10.64, 0.65], [7.12, 4.07, 9.8], [2.42, 10.0, 2.36], [6.06, 7.69, 1.69], [5.05, 0.83, 5.05], [1.59, 7.3, 7.44], [1.23, 8.83, 10.72], [7.86, 9.9, 5.36]], "La": [[4.14, 8.19, 5.41], [10.59, 2.83, 2.19], [6.53, 3.01, 1.68], [4.61, 4.18, 5.27], [7.13, 10.07, 10.4]], "O": [[0.67, 2.43, 4.23], [3.18, 8.54, 3.05], [2.65, 4.79, 0.18], [8.82, 10.41, 6.79], [4.56, 10.6, 6.3], [6.22, 3.07, 8.66], [5.89, 4.38, 10.99], [2.16, 0.06, 3.59], [8.75, 0.43, 9.52], [10.35, 1.35, 0.26], [6.96, 2.93, 4.13], [6.93, 0.39, 5.1], [8.62, 9.77, 3.81], [3.12, 8.1, 7.75], [4.41, 7.22, 9.88], [10.57, 3.72, 6.67], [3.48, 2.36, 10.71], [3.98, 2.13, 4.54], [5.75, 6.28, 5.66], [8.15, 1.13, 2.78], [2.06, 4.31, 5.81], [3.78, 0.8, 8.65], [6.96, 7.39, 0.23], [9.39, 6.56, 11.01], [0.14, 10.05, 5.47], [3.68, 6.24, 4.1], [6.32, 0.42, 8.21], [5.01, 9.51, 8.77], [1.3, 7.1, 10.7], [10.74, 1.2, 7.32], [10.89, 9.73, 10.15], [4.52, 6.8, 1.59], [9.69, 6.75, 2.54], [2.74, 9.4, 10.01], [6.48, 7.35, 3.32], [5.1, 11.0, 3.45], [6.94, 8.47, 5.62], [8.28, 6.12, 4.77], [10.32, 7.59, 4.93], [4.26, 3.55, 1.99], [0.1, 5.05, 0.97], [9.25, 1.41, 5.08], [5.57, 2.08, 6.4], [10.52, 0.23, 2.56], [0.07, 8.26, 7.43], [7.68, 5.63, 9.3], [1.82, 2.69, 1.69], [3.62, 10.77, 1.27], [8.19, 1.98, 7.28], [8.9, 10.14, 1.11], [1.58, 5.71, 8.01], [8.08, 2.78, 10.64], [5.97, 0.8, 0.91], [1.94, 6.41, 2.1], [10.63, 4.96, 4.15], [8.32, 8.31, 9.29], [8.78, 4.41, 1.69], [1.52, 3.03, 8.16], [3.81, 4.18, 7.69], [1.1, 9.72, 1.2], [1.72, 7.77, 5.7], [10.16, 2.85, 9.21], [5.86, 9.4, 1.43]], "Si": [[8.99, 10.73, 2.62], [0.26, 8.53, 5.76], [7.78, 1.59, 4.34], [6.62, 1.93, 7.59], [9.28, 0.92, 6.68], [2.22, 4.35, 7.45], [5.17, 10.81, 1.87], [8.06, 6.94, 10.15], [6.93, 7.01, 4.84], [3.33, 6.93, 2.71], [9.76, 6.32, 4.11], [11.01, 2.74, 7.85], [3.09, 3.32, 0.91], [9.64, 5.71, 1.29], [1.49, 5.87, 0.65], [3.8, 8.46, 9.18], [9.3, 1.82, 10.13], [4.82, 10.89, 7.88]], "Zn": [[4.64, 5.75, 10.93], [9.84, 9.31, 8.55], [3.35, 0.39, 10.51], [0.45, 0.44, 4.37], [2.54, 1.94, 3.39], [4.16, 2.8, 8.95]]}}, "density": {"method": "The volume that VASP's r²SCAN+rVV10 gave after the learned potential's quench.", "known_error": "It was 4% from the measured density (root mean square) in 45 oxide glasses and dense films.", "g_per_cm3": 3.49}, "thermal_conductivity": {"method": "Calculated by the harmonic theory of Allen and Feldman, in r²SCAN+rVV10 without spin, by our plane-wave PAW DFT code. That relaxed the cell's atoms again at its volume, to 0.003 eV/Å, and found its force constants by perturbation theory, at 500 eV and Γ. They were interpolated to 4×4×4 wavevectors, with the long-ranged forces of the Born charges. A mode's diffusivity sums its couplings to the others by the heat flux, and we gave that sum's delta function a Gaussian's standard deviation of 1.3 meV, which is four spacings of the lower half of the modes. The modes have Bose–Einstein statistics, and the structure is frozen at every temperature. Anharmonicity, the long free paths of sound waves, any electrons' heat and a film's interfaces are left out.", "known_error": "It usually reads low, and it failed its check on films. For about 55 bulk oxide glasses at room temperature, it gave a median 0.8 of the measured value, and 0.65 to 1.1 for eight in ten. About a quarter of those were measured as diffusivities, which we multiplied by our own heat capacities. For 19 oxide and nitride films the median was 0.8 too, but that range was 0.5 to 1.6, and it predicted the changes between one laboratory's films no better than assuming none. In–Zn and In–Ga–Zn oxides read 0.45 to 0.75, and no oxide of Hf or Zr could be checked. Other temperatures are nearly unchecked, and the cold values can be much lower still, as Si₃N₄'s was at 100 K.", "at_300_k_w_per_m_k": 0.743, "along_x_y_and_z_at_300_k_w_per_m_k": [0.735, 0.759, 0.735], "by_temperature_w_per_m_k": {"100 K": 0.388, "150 K": 0.526, "200 K": 0.622, "250 K": 0.692, "300 K": 0.743, "400 K": 0.812, "500 K": 0.854, "600 K": 0.881}}, "dielectric_response": {"method": "Perturbation theory in r²SCAN+rVV10 by our DFT code, on a shifted 2×2×2 mesh, with the ions' part from the harmonic modes at Γ. One soft mode can dominate that part in a cell.", "known_error": "These weren't themselves checked against measurements. In 356 oxide cells both constants were a median 2% above those of a method in VASP, whose static constant erred by about 25% against measured oxides. That one was 1.6 to 1.8 times too high for five of nine films with much La or Zr, and only 0.4 to 0.6 of the four highest measured constants, those of Nb₂O₅, SrTa₂O₆, LaLuO₃ and a bismuth borate.", "electronic_dielectric_constant": 2.74, "static_dielectric_constant": 7.93, "mean_born_charges_e": {"Al": 2.71, "La": 3.9, "O": -1.79, "Si": 3.14, "Zn": 2.09}}, "run_times": ["r²SCAN+rVV10 relaxation, perturbation theory with a field and Allen–Feldman sums in our DFT code (101 atoms): 452 s on 16 vCPUs (AMD EPYC)."]}